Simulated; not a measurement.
{"formula": "C3H6CdO6", "space_group": "C2/c", "property": "electric field gradients and quadrupole couplings", "method": {"name": "r²SCAN+rVV10", "program": "dft", "known_error": "In our tests on 74 crystals, 83 quadrupole couplings of various elements lay typically 10% from the measured ones, and within 25% four times in five, though small ones can be far off."}, "notes": ["The gradients are for atoms at rest. Vzz is the tensor's principal value of largest size. A coupling is the size of eQVzz/h, for the isotope's tabulated quadrupole moment Q (Stone, IAEA, INDC(NDS)-0833, 2021). A site's number counts its element's sites in the structure's order.", "Our tests had no ²H. Where water or a CH₃, NH₃ or NH₄ group turns, a measured coupling is an average, and can be far smaller.", "The remaining notes are on the crystal's structure and ground state.", "The gap in r²SCAN+rVV10 is typically 20 to 30% too narrow, by our tests."], "caution": "Some of these results are doubtful; see the notes after them.", "structure": {"cell": {"a": 14.846, "b": 7.12, "c": 12.849, "beta": 114.71}, "sites": [["Cd", "4c", 0.25, 0.25, 0], ["Cd", "4e", 0, 0.1112, 0.25], ["H", "8f", 0.0468, 0.1983, 0.9667], ["H", "8f", 0.1031, 0.2537, 0.0973], ["H", "8f", 0.1149, 0.0929, 0.4926], ["H", "8f", 0.1374, 0.4033, 0.6288], ["H", "8f", 0.1354, 0.2844, 0.4435], ["H", "8f", 0.2499, 0.3505, 0.7497], ["C", "8f", 0.1248, 0.1908, 0.7399], ["C", "8f", 0.1529, 0.4672, 0.2863], ["C", "8f", 0.17, 0.3699, 0.7196], ["O", "8f", 0.0445, 0.1335, 0.6627], ["O", "8f", 0.0836, 0.2, 0.4444], ["O", "8f", 0.1067, 0.3274, 0.2285], ["O", "8f", 0.1119, 0.1966, 0.0325], ["O", "8f", 0.1673, 0.1025, 0.8332], ["O", "8f", 0.1852, 0.4781, 0.394]], "relaxed_in": "r²SCAN+rVV10", "starting_structure": "a measured one from the Crystallography Open Database"}, "values": {"sites": {"Cd1": {"Vzz_1e21_V_per_m2": 5.68, "asymmetry": 0.67}, "Cd2": {"Vzz_1e21_V_per_m2": 4.21, "asymmetry": 0.31}, "H1": {"Vzz_1e21_V_per_m2": 3.29, "asymmetry": 0.12, "isotope": "2H", "quadrupole_coupling_size_MHz": 0.227, "highest_NQR_line_MHz": 0.177}, "H2": {"Vzz_1e21_V_per_m2": 3.33, "asymmetry": 0.11, "isotope": "2H", "quadrupole_coupling_size_MHz": 0.23, "highest_NQR_line_MHz": 0.179}, "H3": {"Vzz_1e21_V_per_m2": 4.02, "asymmetry": 0.09, "isotope": "2H", "quadrupole_coupling_size_MHz": 0.278, "highest_NQR_line_MHz": 0.215}, "H4": {"Vzz_1e21_V_per_m2": 2.76, "asymmetry": 0.02, "isotope": "2H", "quadrupole_coupling_size_MHz": 0.191, "highest_NQR_line_MHz": 0.144}, "H5": {"Vzz_1e21_V_per_m2": 3.43, "asymmetry": 0.11, "isotope": "2H", "quadrupole_coupling_size_MHz": 0.237, "highest_NQR_line_MHz": 0.184}, "H6": {"Vzz_1e21_V_per_m2": 2.7, "asymmetry": 0.01, "isotope": "2H", "quadrupole_coupling_size_MHz": 0.186, "highest_NQR_line_MHz": 0.14}, "C1": {"Vzz_1e21_V_per_m2": 3.86, "asymmetry": 0.31}, "C2": {"Vzz_1e21_V_per_m2": 3.84, "asymmetry": 0.29}, "C3": {"Vzz_1e21_V_per_m2": -1.25, "asymmetry": 0.42}, "O1": {"Vzz_1e21_V_per_m2": -10.8, "asymmetry": 0.75, "Vzz_axis": "at 86° to its shortest bond (to C)", "isotope": "17O", "quadrupole_coupling_size_MHz": 6.7, "highest_NQR_line_MHz": 1.85}, "O2": {"Vzz_1e21_V_per_m2": -13.3, "asymmetry": 0.87, "Vzz_axis": "at 85° to the line to its nearest atom, an H", "isotope": "17O", "quadrupole_coupling_size_MHz": 8.22, "highest_NQR_line_MHz": 2.22}, "O3": {"Vzz_1e21_V_per_m2": -12.9, "asymmetry": 0.63, "Vzz_axis": "at 88° to its shortest bond (to C)", "isotope": "17O", "quadrupole_coupling_size_MHz": 7.96, "highest_NQR_line_MHz": 2.24}, "O4": {"Vzz_1e21_V_per_m2": -12.7, "asymmetry": 0.71, "Vzz_axis": "at 87° to the line to its nearest atom, an H", "isotope": "17O", "quadrupole_coupling_size_MHz": 7.86, "highest_NQR_line_MHz": 2.18}, "O5": {"Vzz_1e21_V_per_m2": -11.5, "asymmetry": 0.75, "Vzz_axis": "at 88° to its shortest bond (to C)", "isotope": "17O", "quadrupole_coupling_size_MHz": 7.09, "highest_NQR_line_MHz": 1.95}, "O6": {"Vzz_1e21_V_per_m2": -11.1, "asymmetry": 0.8, "Vzz_axis": "at 88° to its shortest bond (to C)", "isotope": "17O", "quadrupole_coupling_size_MHz": 6.86, "highest_NQR_line_MHz": 1.88}}}, "ground_state": {"method": "r²SCAN+rVV10", "program": "dft", "energy_above_hull_meV_per_atom": 75, "magnetic_order": "none"}, "notes_on_the_results": {"notes": ["By Löwdin's projections, O2's p orbital along the axis of Vzz holds 1.93 electrons, and the two across it 1.58 each on average; O3's p orbital along the axis of Vzz holds 1.83 electrons, and the two across it 1.53 each on average; O4's p orbital along the axis of Vzz holds 1.94 electrons, and the two across it 1.60 each on average. These counts move charge from anions to cations, so they compare only between sites with like neighbours, and to about 0.03 electron. In our tests such counts followed large changes of a gradient, but not always those of about 10%.", "Where the asymmetry is near 1, Vzz's sign and axis say little."]}, "run_times": {"this_property": ["r²SCAN+rVV10 single point with electric field gradients (64 atoms, 72 k-points): 25 s on 16 vCPUs (AMD EPYC).", "r²SCAN+rVV10 single point (64 atoms, 72 k-points): 41 s on 16 vCPUs (AMD EPYC).", "Together these used 18 vCPU-minutes."]}}